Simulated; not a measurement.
{"material": "amorphous SiO₂/largely crystalline HfO₂ with an oxide layer of 50% Dy and 50% Nd", "family": "dipole layers between amorphous silica and largely crystalline hafnia", "design": {"dopant": "Dy", "codopant": "Nd", "share": 50}, "added_cations_1e14_per_cm2": {"Dy": 3.63, "Nd": 3.63}, "method": "Learned potentials made this structure. NEP89 quenched the two films, and PET-MAD relaxed them, and then, with every mass set to 25 u, melted the middle of the stack at 5000 K, held it at 3200 K for 4.5 ps, cooled it to 1400 K in 9 ps and then to 100 K, and relaxed it. r²SCAN in our DFT code at 500 eV (PAW, Γ point, dipole correction) then relaxed it for up to 12 steps, towards 0.12 eV/Å. Atoms tagged 0 stayed where the potentials put them, and those tagged 2 moved as one body. The undoped stacks' and crystalline oxides' values were calculated beforehand in our DFT code, with the same PAW files. A threshold shift is the vacuum step of a blank, which is the same stack with a layer of HfO₂, less this stack's. The learned potential is poor for open 4f shells, so it melted Y in place of Dy, and only the DFT relaxation tells the two apart. There Dy is trivalent, with its 4f electrons held in the core, so their levels are left out of the gap. The learned potential is poor for open 4f shells, so it melted La in place of Nd, and only the DFT relaxation tells the two apart. There Nd is trivalent, with its 4f electrons held in the core, so their levels are left out of the gap.", "check_against_measurements": "This method missed its check: for six elements, differences between mean shifts were 0.32 V off, where 0.25 was allowed and predicting no change gives 0.44. That supports a large change's direction, and not its size. The other quantities are unchecked. Measured with Dy alone, in other stacks: about −0.25 V from a 1 nm cap, of which an unknown share reached the interface (Van Elshocht et al., Journal of Vacuum Science and Technology B 27, 209, 2009). No measured shift was compared for Nd.", "limits": "There is no silicon channel, gate metal or fixed charge, and the layer was put at the interface by hand. The potentials have no explicit long-range electrostatics. PET-MAD's energies favour large dipoles more than r²SCAN's do, so it probably exaggerates differences between layers. The slab's free faces can set its gap. The melt's height is fixed by an assumed volume for each oxide, which the added thickness mostly repeats.", "note": "This is one small glass. Its step scatters from glass to glass by 0.6 to 1.2 V, depending on the layer, so only the mean of many is a prediction. A state's shares are as our DFT code divides it among the atoms, and another division would give other shares.", "caution": "Some of these results are doubtful; see the notes after them.", "zero_of_the_shifts": "The blank only adds HfO₂ to HfO₂, which should shift nothing, yet its vacuum step lies 0.26 ± 0.05 V from that of the stack with no layer, for an unknown cause. So the zero of these shifts is unsure by about that much, and those from the blank were mostly more negative than the measured ones.", "threshold_shift_of_all_cells_V": {"mean": -0.592, "standard_error": 0.069, "cells": 128, "mean_from_the_stack_with_no_layer": -0.327}, "r2SCAN": {"vacuum_step_hafnia_less_silica_eV": -0.984, "slab_gap_eV": 4.475, "highest_filled_state_shares": {"O": 0.96, "Si": 0.0, "Hf": 0.04, "Nd": 0.0, "Dy": 0.0}, "lowest_empty_state_shares": {"O": 0.49, "Si": 0.01, "Hf": 0.43, "Nd": 0.05, "Dy": 0.01}, "threshold_shift_V": -0.306, "largest_force_left_eV_per_angstrom": 0.081, "dopants": {"Dy": {"effective_coordination_number": 5.45, "oxygen_bond_angstrom": 2.265, "share_of_its_oxygens_on_Si": 0.59, "share_of_its_oxygens_on_Hf": 0.45}, "Nd": {"effective_coordination_number": 5.09, "oxygen_bond_angstrom": 2.398, "share_of_its_oxygens_on_Si": 0.37, "share_of_its_oxygens_on_Hf": 0.63}}, "Si_O_Si_bridges": 42, "oxygens_on_one_Si": 12, "O_O_bonds": 0}, "structure_from_the_learned_potentials": {"cell_angstrom": [10.5, 10.5, 29.0], "elements": "O O O Si O Si Si Si Si O O O Si O O Si O O Si O Si O O Si O Si O Si O Si O O O O O Si O O Si O Si O O O O O O Si O O O O O O O Si O Si Si Si Si O Si O O O O O Si O O O O Hf O Hf Hf O O O O O O O O O Hf Hf O O O Hf O Hf O O O O Hf O Hf O O O Hf O Hf Hf O O O O Hf Hf Hf O Hf Hf O Hf O O O Hf Hf Hf O O O Hf O Hf O O O O O O O O Hf O O O Nd O Nd O Dy O Dy O O O Nd Dy O Nd O O O O Dy O", "tags": "10100111100101111100001100001000111111010101001000010001111010110101010022122122122221112121112222212211211121221221111211112212122111212111122211111111111111111111", "positions_angstrom": [[2.881, 5.147, 12.777], [8.64, 5.703, 7.527], [2.21, 9.818, 9.138], [5.654, 4.928, 6.717], [6.681, 10.021, 8.826], [5.927, 0.946, 9.151], [3.464, 4.311, 11.507], [1.958, 9.234, 12.773], [1.626, 4.798, 9.205], [6.353, 4.644, 8.164], [8.553, 8.902, 7.409], [2.734, 2.872, 11.387], [1.719, 0.686, 8.508], [4.738, 0.337, 10.117], [9.452, 5.544, 12.312], [9.381, 9.732, 11.609], [5.032, 4.04, 11.33], [8.607, 8.312, 12.007], [2.967, 1.622, 5.939], [2.766, 3.223, 5.628], [8.082, 9.222, 8.906], [2.188, 3.916, 7.997], [7.597, 7.841, 9.644], [1.177, 2.586, 10.991], [8.873, 7.211, 5.38], [7.969, 4.474, 8.374], [9.904, 9.843, 5.368], [2.728, 4.519, 6.581], [0.319, 2.205, 12.241], [0.227, 0.651, 5.909], [0.451, 7.987, 6.749], [4.494, 1.259, 5.445], [8.517, 0.585, 15.57], [9.15, 9.893, 9.974], [8.383, 4.691, 9.908], [2.645, 8.288, 9.381], [1.214, 1.603, 9.72], [0.494, 9.692, 12.029], [8.563, 2.838, 5.986], [8.7, 0.307, 12.58], [8.208, 5.837, 5.956], [6.554, 2.133, 10.089], [2.876, 1.287, 7.533], [7.466, 3.703, 12.099], [8.455, 3.114, 7.6], [5.592, 3.574, 5.852], [3.385, 9.512, 11.989], [9.53, 8.482, 6.195], [0.432, 0.506, 7.524], [6.58, 5.996, 5.909], [1.726, 0.815, 5.246], [2.033, 10.283, 13.997], [4.114, 5.325, 6.843], [0.811, 6.047, 8.536], [7.326, 1.817, 5.57], [7.244, 7.812, 11.224], [6.023, 8.884, 11.622], [6.169, 2.86, 11.532], [4.601, 9.413, 10.913], [1.43, 6.865, 7.283], [9.088, 9.572, 15.956], [1.761, 5.754, 6.132], [8.148, 5.043, 11.489], [2.852, 5.232, 10.224], [8.563, 4.352, 5.3], [1.633, 7.681, 10.459], [5.712, 1.647, 7.684], [4.195, 8.248, 9.882], [5.797, 2.002, 6.113], [7.038, 6.276, 11.666], [2.737, 7.598, 7.914], [9.898, 2.016, 5.605], [8.181, 3.074, 21.94], [9.654, 10.073, 23.325], [1.57, 8.32, 20.088], [9.656, 3.073, 23.325], [1.817, 8.323, 22.221], [9.322, 6.602, 17.886], [0.45, 4.821, 23.692], [2.93, 6.573, 21.937], [9.576, 9.761, 17.523], [5.651, 6.575, 21.743], [8.509, 1.324, 23.753], [3.258, 4.823, 23.751], [8.179, 6.576, 21.941], [6.608, 6.926, 17.916], [5.637, 3.266, 19.573], [2.842, 8.229, 18.432], [0.45, 8.324, 23.695], [9.586, 3.375, 17.419], [5.65, 10.074, 21.744], [5.608, 9.888, 19.559], [4.336, 4.878, 20.011], [0.164, 6.547, 19.599], [0.404, 3.072, 21.737], [5.698, 1.323, 23.7], [2.932, 3.074, 21.936], [8.51, 8.326, 23.753], [4.404, 3.072, 23.327], [2.796, 4.544, 16.284], [7.068, 1.325, 22.228], [3.257, 1.324, 23.75], [4.502, 9.528, 17.853], [1.493, 1.315, 20.151], [7.069, 4.824, 22.227], [6.247, 1.341, 19.963], [5.45, 6.589, 19.646], [8.158, 8.297, 18.34], [0.401, 10.072, 21.738], [6.902, 4.918, 19.877], [0.402, 6.574, 21.738], [8.511, 4.826, 23.752], [0.858, 3.704, 16.269], [7.066, 8.325, 22.23], [1.819, 4.822, 22.221], [9.588, 1.311, 19.372], [2.925, 4.802, 18.511], [5.194, 7.771, 16.362], [9.594, 4.742, 19.642], [4.401, 10.073, 23.328], [9.608, 8.387, 19.742], [5.194, 9.291, 15.09], [1.051, 2.013, 15.417], [8.23, 4.851, 18.006], [1.818, 1.324, 22.221], [9.655, 6.574, 23.324], [1.608, 6.498, 18.198], [5.699, 4.823, 23.697], [4.281, 8.258, 19.959], [4.402, 6.572, 23.327], [5.654, 3.073, 21.743], [0.422, 10.134, 19.502], [1.596, 4.808, 20.133], [6.912, 3.195, 17.914], [3.257, 8.323, 23.749], [1.785, 9.923, 18.034], [0.45, 1.324, 23.692], [4.311, 3.249, 18.091], [7.769, 5.075, 16.014], [6.863, 8.296, 20.077], [0.269, 3.0, 19.617], [2.929, 10.074, 21.937], [8.178, 10.074, 21.94], [5.698, 8.323, 23.702], [3.294, 0.182, 16.003], [7.067, 10.039, 18.191], [5.301, 3.824, 16.004], [3.113, 8.058, 16.259], [1.073, 6.182, 11.812], [10.095, 9.085, 14.84], [0.034, 0.82, 13.882], [5.723, 1.805, 12.623], [0.48, 5.379, 15.116], [7.919, 8.406, 16.1], [6.517, 0.296, 14.026], [2.662, 6.319, 14.926], [5.11, 1.659, 15.484], [9.018, 6.487, 14.815], [4.898, 6.208, 15.226], [4.16, 6.494, 18.022], [1.769, 7.69, 13.266], [1.568, 3.265, 18.124], [8.207, 1.376, 17.739], [0.664, 4.056, 10.297]]}, "structure_after_r2SCAN": {"cell_angstrom": [10.5, 10.5, 29.0], "elements": "O O O Si O Si Si Si Si O O O Si O O Si O O Si O Si O O Si O Si O Si O Si O O O O O Si O O Si O Si O O O O O O Si O O O O O O O Si O Si Si Si Si O Si O O O O O Si O O O O Hf O Hf Hf O O O O O O O O O Hf Hf O O O Hf O Hf O O O O Hf O Hf O O O Hf O Hf Hf O O O O Hf Hf Hf O Hf Hf O Hf O O O Hf Hf Hf O O O Hf O Hf O O O O O O O O Hf O O O Nd O Nd O Dy O Dy O O O Nd Dy O Nd O O O O Dy O", "tags": "10100111100101111100001100001000111111010101001000010001111010110101010022122122122221112121112222212211211121221221111211112212122111212111122211111111111111111111", "positions_angstrom": [[3.03, 5.231, 12.69], [8.64, 5.703, 7.527], [2.206, 9.816, 9.13], [5.654, 4.928, 6.717], [6.681, 10.021, 8.826], [5.953, 0.956, 9.134], [3.548, 4.367, 11.418], [1.971, 9.283, 12.674], [1.646, 4.822, 9.189], [6.353, 4.644, 8.164], [8.553, 8.902, 7.409], [2.78, 2.94, 11.353], [1.719, 0.686, 8.508], [4.75, 0.374, 10.083], [9.464, 5.595, 12.274], [9.403, 9.769, 11.568], [5.101, 4.08, 11.166], [8.626, 8.353, 12.008], [2.967, 1.622, 5.939], [2.766, 3.223, 5.628], [8.082, 9.222, 8.906], [2.188, 3.916, 7.997], [7.623, 7.837, 9.644], [1.228, 2.638, 10.957], [8.873, 7.211, 5.38], [7.969, 4.474, 8.374], [9.904, 9.843, 5.368], [2.728, 4.519, 6.581], [0.349, 2.305, 12.201], [0.227, 0.651, 5.909], [0.451, 7.987, 6.749], [4.494, 1.259, 5.445], [8.678, 0.729, 15.334], [9.162, 9.9, 9.941], [8.387, 4.709, 9.904], [2.658, 8.291, 9.377], [1.25, 1.622, 9.717], [0.521, 9.762, 11.942], [8.563, 2.838, 5.986], [8.738, 0.384, 12.494], [8.208, 5.837, 5.956], [6.64, 2.147, 10.019], [2.876, 1.287, 7.533], [7.473, 3.721, 12.076], [8.455, 3.114, 7.6], [5.592, 3.574, 5.852], [3.396, 9.539, 11.909], [9.53, 8.482, 6.195], [0.432, 0.506, 7.524], [6.58, 5.996, 5.909], [1.726, 0.815, 5.246], [2.076, 10.338, 13.889], [4.114, 5.325, 6.843], [0.811, 6.047, 8.536], [7.326, 1.817, 5.57], [7.262, 7.837, 11.22], [6.052, 8.919, 11.575], [6.204, 2.884, 11.432], [4.631, 9.443, 10.866], [1.43, 6.865, 7.283], [9.158, 9.684, 15.718], [1.761, 5.754, 6.132], [8.15, 5.072, 11.479], [2.89, 5.27, 10.161], [8.563, 4.352, 5.3], [1.644, 7.68, 10.449], [5.712, 1.647, 7.684], [4.22, 8.272, 9.842], [5.797, 2.002, 6.113], [7.047, 6.306, 11.676], [2.737, 7.598, 7.914], [9.898, 2.016, 5.605], [8.339, 3.28, 21.612], [9.812, 10.28, 22.997], [1.736, 8.52, 19.742], [9.814, 3.28, 22.997], [1.975, 8.529, 21.894], [9.494, 6.807, 17.557], [0.608, 5.028, 23.365], [3.088, 6.779, 21.609], [9.717, 9.882, 17.245], [5.809, 6.781, 21.415], [8.667, 1.531, 23.426], [3.416, 5.03, 23.423], [8.337, 6.783, 21.613], [6.795, 7.067, 17.648], [5.798, 3.479, 19.272], [3.017, 8.433, 18.097], [0.608, 8.53, 23.368], [9.729, 3.558, 17.054], [5.808, 10.28, 21.416], [5.764, 10.097, 19.24], [4.486, 5.082, 19.713], [0.346, 6.735, 19.262], [0.562, 3.279, 21.409], [5.856, 1.529, 23.372], [3.09, 3.28, 21.609], [8.668, 8.532, 23.426], [4.562, 3.278, 22.999], [2.984, 4.687, 16.002], [7.226, 1.531, 21.901], [3.415, 1.53, 23.422], [4.681, 9.741, 17.538], [1.661, 1.507, 19.814], [7.227, 5.031, 21.899], [6.454, 1.552, 19.617], [5.6, 6.781, 19.343], [8.312, 8.462, 18.098], [0.559, 10.278, 21.41], [7.063, 5.117, 19.584], [0.56, 6.78, 21.41], [8.669, 5.032, 23.425], [1.035, 3.853, 15.957], [7.224, 8.531, 21.902], [1.977, 5.028, 21.894], [9.756, 1.501, 19.023], [3.089, 4.999, 18.203], [5.426, 7.946, 16.067], [9.762, 4.932, 19.297], [4.559, 10.279, 23.0], [9.771, 8.558, 19.469], [5.338, 9.459, 14.785], [1.282, 2.134, 15.193], [8.392, 5.053, 17.67], [1.976, 1.53, 21.893], [9.813, 6.78, 22.997], [1.775, 6.698, 17.835], [5.857, 5.029, 23.37], [4.438, 8.46, 19.634], [4.56, 6.778, 23.0], [5.812, 3.279, 21.415], [0.595, 10.323, 19.162], [1.756, 5.034, 19.809], [7.052, 3.426, 17.602], [3.415, 8.53, 23.421], [1.962, 10.134, 17.691], [0.608, 1.531, 23.365], [4.463, 3.444, 17.81], [7.883, 5.278, 15.712], [7.009, 8.494, 19.771], [0.42, 3.186, 19.3], [3.087, 10.28, 21.61], [8.336, 10.281, 21.613], [5.856, 8.53, 23.374], [3.496, 0.306, 15.712], [7.238, 10.215, 17.905], [5.476, 4.017, 15.786], [3.32, 8.278, 15.961], [1.13, 6.158, 11.816], [10.132, 9.11, 14.612], [0.127, 0.908, 13.789], [5.676, 1.818, 12.459], [0.658, 5.513, 14.773], [7.938, 8.579, 15.837], [6.676, 0.49, 13.884], [2.854, 6.486, 14.739], [5.356, 1.828, 15.311], [9.214, 6.686, 14.566], [5.092, 6.379, 14.973], [4.332, 6.689, 17.704], [1.779, 7.75, 13.171], [1.712, 3.481, 17.825], [8.303, 1.582, 17.463], [0.693, 4.093, 10.286]]}, "notes_on_the_results": {"known_limit": "Where our DFT code holds a lanthanide's 4f shell in the core, it uses pslibrary's PAW files with an added f projector. That projector was set by agreement with VASP, so a repeat in VASP isn't wholly independent. "}, "run_times": ["melt and quench of 2 cells with the learned potential PET-MAD, 64 runs (164 atoms): 3,372 to 6,911 s each on 4 vCPUs (AMD EPYC).", "r²SCAN relaxation in our DFT code, 128 runs (164 atoms): 130 to 1,704 s each on 16 vCPUs (AMD EPYC, Intel Xeon).", "HSE06 single point in our DFT code, 4 runs (164 atoms): 450 to 790 s each on 16 vCPUs (AMD EPYC)."]}